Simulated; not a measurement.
{"formula": "LaYAl3", "space_group": "Cmcm", "property": "Bader charges", "method": {"name": "r²SCAN, with Bader's analysis of the density", "program": "our DFT code", "known_error": "In our tests on over 100 crystals, our DFT code's and VASP's mean charges of an element differed by 0.01 e in the median, and by about 0.3 e at most, in perchlorates, where our DFT code's match a calculation with all the electrons."}, "notes": ["Sites are numbered by element in the order of the structure's list, and are given only where an element's atoms differ by 0.05 e or more.", "A Bader charge is not an oxidation state: in a salt it's usually smaller, and in an alloy it also counts how the atoms share the space.", "Our own script averages the atoms' charges, and gives any maximum of the density on a bond between two like atoms of a non-metal or metalloid to those atoms.", "Electrons between the atoms, as in an electride, count as an atom's unless the density has a maximum there."], "structure": {"cell": {"a": 4.441, "b": 26.592, "c": 4.356}, "sites": [["La", "4c", 0, 0.0748, 0.25], ["Y", "4c", 0, 0.7956, 0.25], ["Al", "4c", 0, 0.3783, 0.25], ["Al", "4c", 0, 0.4755, 0.25], ["Al", "4c", 0, 0.6765, 0.25]], "relaxed_in": "r²SCAN", "starting_structure": "a calculated one from the Alexandria database"}, "values": {"mean_charges_e": {"La": 1.37, "Y": 1.53, "Al": -0.97}, "charges_of_unlike_sites_e": {"Al1": -0.96, "Al2": -0.68, "Al3": -1.26}, "mean_basin_volumes_Å3": {"La": 24.8, "Y": 19.4, "Al": 28.1}}, "ground_state": {"method": "r²SCAN", "program": "our DFT code", "energy_above_hull_meV_per_atom": 48, "magnetic_order": "none"}, "run_times": {"this_property": ["Our DFT code, r²SCAN single point with Bader charges (10 atoms, 336 k-points): 34 s on 4 vCPUs (AMD EPYC)."]}}